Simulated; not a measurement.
{"title": "A matched pair for the selective deposition of HfO₂: Hf(OiPr)₄, with no inhibitor, on oxidised TiN and on SiO₂", "precursor": "Hf(OiPr)₄ [tetraisopropoxohafnium]", "series": ["Selective deposition: Hf(OiPr)₄ [tetraisopropoxohafnium], with no inhibitor, on two surfaces. The first is each member in turn, and the second is amorphous SiO₂ with 4.1 OH per nm²", "Selective deposition: each precursor, with no inhibitor, on two surfaces. The first is TiN(111), with a full layer of O in the places of the next N, and H on one O in three, and the second is amorphous SiO₂ with 4.1 OH per nm²"], "method": "Plane-wave PAW DFT, on periodic slabs. Learned potentials quenched any glass and proposed the poses and paths, and r²SCAN+rVV10 refined the lowest, so it gives the structures, bond lengths and charges. The other functionals' energies are single points on those structures, with hybrids only where the slab has a gap. A lower pose or path may exist, and only a few sorts of first reaction were searched.", "known_errors": "Such calculations failed our test of whether they predict a measured selectivity. A kinetic rule, which we fixed beforehand, turned their energies into a call of growth on one surface, on the other, or with no selectivity. It was right for 22 of 50 published cases (44%), where always saying “no selectivity” is right for 25. Of the 25 selective cases it got 6 and had 3 backwards, and it called 9 of the other 25 selective. Where all the functionals agreed it was right for 19 of 38. On 24 further cases it got 11, as does that same guess. This tests the slabs, the energies and that rule together, and says nothing of any one energy's accuracy. The simpler comparisons of rates that are given here weren't tested themselves, and neither they nor the methods' agreement should be read as a forecast of whether or where a film grows. Each surface is one small, ideal patch, which is taken to stay as it is. A rate is that of the most reactive site that was found, however scarce, so a face with few such sites can seem as reactive as one with many. Steps, grain boundaries, dirt, later reactions, the precursor's decomposition in the gas and the growth of nuclei are left out, so a ratio of first steps' rates isn't a film's selectivity. This method's transition states missed our check against measurements: r²SCAN+rVV10 put 18 of 19, mostly of small molecules on silicon and metals, lower against the gas than experiments do, and was off by 0.38 eV on average (76% of their mean size, or 3.7 decades in a rate at 250 °C), and rev-vdW-DF2 by 0.30 eV (59%). A second check judged r²SCAN+rVV10's mean errors by pass marks that we fixed beforehand. Its measurements are mostly of small molecules, and its desorptions mostly of weakly bound ones, near 200 K. The 55 free-energy barriers to desorption from metals were 22% off, mostly too high, which passes, but is no better than guessing one value for all (rev-vdW-DF2 was 30% off, mostly too low, and misses). Without Au and Ag r²SCAN+rVV10's error is 32%, which would miss. The 31 on bare oxides and graphite were 18% off, which passes (rev-vdW-DF2 was 29% off, and misses). The 20 prefactors of desorption were 1.5 decades off, mostly too high, which only just passes, but is no better than guessing one value for all. The 16 free-energy barriers to a first reaction on metals were 26% off, mostly too low, which misses (rev-vdW-DF2 was 26% off, mostly too low, and misses). The 14 free-energy barriers to a layer's decomposition on metals were 51% off, mostly too high, which misses, and is no better than guessing one value for all (rev-vdW-DF2 was 50% off, and misses). The worst was four times too high, in a perfect layer that left its fragments no free site, and 3 more layers gave no value. The 10 chances that a precursor reacts at a collision were 4.2 decades off, too high in 8, which misses, and is no better than guessing one value for all (rev-vdW-DF2 was 4.0 decades off, too high in 8, and misses). About half of those references are our estimates from the dose that saturates a face, whereas the calculation is for its best site. The 12 chances that H₂ or CH₄ reacts at a collision with a metal were 1.6 decades off, too high in 12, which passes (rev-vdW-DF2 was 1.0 decades off, too high in 10, and passes). The 43 full layers' densities were 27% off, which misses. On metals the outcome was right for 42 of 43 molecules that react on heating, and 18 of 27 that leave whole, which misses. Another 5 of its slowest cases hadn't ended. No rate was checked for a precursor of Mo, Ru or Hf, on a native oxide, or for any precursor on a layer. Our oxidised TiN ends in a closed, ordered layer, in which each O is bonded to three Ti, with no terminal OH or open Ti. In r²SCAN+rVV10 at 250 °C, eight inhibitors reacted 3 to 26 decades more slowly on it than on our amorphous TiO₂, so a real, disordered oxide on TiN may be far more reactive. The SiO₂ slab isn't in its lowest form. The values here count from the slab as it was prepared, unless they say otherwise.", "definitions": "Energies are electronic ones, in eV, with no zero-point term. A binding energy, a top and a reaction energy count from the surface and the molecule apart, and are negative where they lie lower. A reaction's top is its highest saddle, or what stands in for one, and its products may lie higher still. Its barrier is that top above the whole molecule's bound state, as it's given. No barrier was searched between that state and the gas or a path's start, so the desorption barrier is taken as the binding's size. A reaction's values are those of the site where its path was followed, and its product may lie lower at another. A table of the fastest reaction's rates takes each method's own fastest at each temperature. A star marks what is bound to the surface, and ·H a molecule or ligand that has taken up a hydrogen.", "rates": {"about": "Rates are by transition-state theory, from each named method's energies on r²SCAN+rVV10's structures, with a value for each temperature. The spread is the range of the methods' logarithms. rev-vdW-DF2 and optB88-vdW are close kin, so their agreement shows little. Gases are ideal, with their translation, rigid rotation, symmetry number and spin. Calculated vibrations are r²SCAN+rVV10's harmonic ones, of the whole molecule and of the surface's light atoms that it engages. A small imaginary one counts as real, and any under 50 cm⁻¹ is raised to that. Every site is taken to cover 0.2 nm², to match the calculated one, to ignore its neighbours and to trap each molecule that strikes it while it's empty. Desorption follows from that by detailed balance. “At once” marks a constant over kT/h, about 10¹³ s⁻¹, where this theory fails and no spread is given. A reaction's rate is how fast an unreacted site is converted for good, if that were its only reaction. A product can fall back until its by-product leaves, or until a further step uses it up, which is assumed to take a second. Only the time that a site spends unreacted is counted, so a rate can exceed that step's. The rate includes the wait for a molecule, so it can't exceed the collisions, and methods that all reach that limit may still differ on the barrier. Tunnelling, other conformers and a weakly bound molecule's free gliding are left out, so the spread isn't the whole error. These are single steps on an ideal face, and not rates of growth.", "celsius": [150, 250, 350], "pressures_Pa": {"precursor": 10}}, "surfaces": {"oxidised TiN": {"is": "TiN(111), with a full layer of O in the places of the next N, and H on one O in three", "note": "The full, ordered layer is an idealised ending.", "work_function_eV": {"r²SCAN+rVV10": 3.53}}, "SiO₂": {"is": "amorphous SiO₂ with 4.1 OH per nm²", "note": "This is one patch of 1.5 nm² of one glass, whose sites differ from each other and from other patches'. It has strained small rings, and hollows about 5 Å deep.", "slab's_band_edges_from_the_vacuum_eV": {"r²SCAN+rVV10": {"highest_filled": -8.15, "lowest_empty": -1.93}, "HSE06-D3(BJ)": {"highest_filled": -9.09, "lowest_empty": -1.75}}}}, "precursor_on_the_clean_surfaces": {"oxidised TiN": {"cell": "1.62 nm², 196 atoms before the gas, 3×3 k-points and 540 eV", "whole_molecule": {"held_by": "1 bond between its Hf and the face's O and 3 hydrogen bonds between its O and the face's H", "shortest_distances_Å": {"its Hf to the face's O": 2.18, "its O to the face's H": 1.39}, "its_most_stretched_bond": "Hf–O, by 5%", "bader_charge_of_the_bound_molecule_e": 0.14, "binding_energy_eV": {"r²SCAN+rVV10": -2.86, "rev-vdW-DF2": -2.53, "optB88-vdW": -2.95, "spread": "0.42 eV (15%)"}, "vibrations": "calculated", "desorption": {"log10_prefactor_per_second_at_250_C": 22.5, "log10_rate_constant_per_second": {"r²SCAN+rVV10": [-12.1, -5.5, -1.0], "rev-vdW-DF2": [-8.1, -2.3, 1.7], "optB88-vdW": [-13.2, -6.4, -1.8], "spread": [5.1, 4.1, 3.5]}}}, "fastest_reaction_by_r²SCAN+rVV10_at_250_C": {"equation": "O–H* + Hf(OiPr)₄ → O–Hf(OiPr)₃* + iPrOH", "doubts": ["Some of these results are doubtful; see the notes after them."], "sort": "exchange of its OiPr with the face's O–H", "lengths_at_its_top_Å": {"O–H, parting": 1.21, "H–O, forming": 1.18, "Hf–O, forming": 2.16}, "desorption_barrier_of_the_by_product_eV": {"r²SCAN+rVV10": 1.3, "rev-vdW-DF2": 1.15, "optB88-vdW": 1.26, "spread": "0.15 eV (12%)"}, "vibrations": "calculated", "log10_prefactor_per_second_at_250_C": 12.4, "notes_on_the_results": {"doubts": ["Another proposed path, which might be lower, came to nothing in DFT."]}}}, "SiO₂": {"whole_molecule": {"held_by": "1 bond between its Hf and the face's O and 2 hydrogen bonds between its O and the face's H", "shortest_distances_Å": {"its Hf to the face's O": 2.4, "its O to the face's H": 1.46}, "its_most_stretched_bond": "Hf–O, by 5%", "bader_charge_of_the_bound_molecule_e": 0.12, "binding_energy_eV": {"r²SCAN+rVV10": -1.68, "rev-vdW-DF2": -1.48, "optB88-vdW": -1.9, "HSE06-D3(BJ)": -1.7, "ωB97M-V": -1.64, "spread": "0.42 eV (25%)"}, "vibrations": "calculated", "desorption": {"log10_prefactor_per_second_at_250_C": 21.3, "log10_rate_constant_per_second": {"r²SCAN+rVV10": [1.7, 5.5, 8.0], "rev-vdW-DF2": [4.1, 7.4, 9.6], "optB88-vdW": [-0.9, 3.3, 6.2], "HSE06-D3(BJ)": [1.5, 5.3, 7.8], "ωB97M-V": [2.2, 5.8, 8.3], "spread": [5.0, 4.1, 3.4]}}}, "fastest_reaction_by_r²SCAN+rVV10_at_250_C": {"equation": "O–H* + Hf(OiPr)₄ → O–Hf(OiPr)₃* + iPrOH", "doubts": ["Some of these results are doubtful; see the notes after them."], "sort": "exchange of its OiPr with the face's O–H", "lengths_at_its_top_Å": {"O–H, parting": 1.12, "H–O, forming": 1.31, "Hf–O, forming": 2.34}, "desorption_barrier_of_the_by_product_eV": {"r²SCAN+rVV10": 0.94, "rev-vdW-DF2": 0.81, "optB88-vdW": 1.0, "HSE06-D3(BJ)": 0.83, "ωB97M-V": 0.94, "spread": "0.19 eV (20%)"}, "vibrations": "calculated", "log10_prefactor_per_second_at_250_C": 12.2, "notes_on_the_results": {"doubts": ["Another proposed path, which might be lower, came to nothing in DFT."]}}}}, "comparison": {"about": "These are calculated steps on ideal slabs, and no forecast of whether or where a film grows, even where the methods agree. A rule that we built on such steps called 22 of 50 published cases of selective deposition rightly (44%), where always saying “no selectivity” gets 25. What follows comes from the same states as the rates above. The precursor's uptake is how often an empty site gains it for at least a second. Where the bound molecule stays that long, every collision is assumed to count, less any that a calculated saddle before that state turns back. Otherwise it's the collisions times the chance of its likeliest reaction that leaves its central atom there. It has a range where a product can fall back or carry that atom off, or where the whole molecule, if it ignored its neighbours, would fill most sites but leaves within a second, as the further step that uses that state up takes a second or no time. Where r²SCAN+rVV10 has a by-product leave within that second, its calculated exit is the further step, and gives no range.", "log10_of_the_precursor's_uptake_on_oxidised TiN_over_that_on_SiO₂": {"r²SCAN+rVV10": [0.0, 0.0, 0.0], "rev-vdW-DF2": [0.0, 0.0, 0.2], "optB88-vdW": [0.0, 0.0, 0.0], "spread": [0.0, 0.0, 0.2]}, "at_250_C": "By r²SCAN+rVV10, on oxidised TiN the precursor binds by 2.9 eV and stays, and is assumed to be taken up at every collision, which is an upper limit, as any barrier on its way in is left out. On SiO₂ the precursor is taken up by reacting (O–H* + Hf(OiPr)₄ → O–Hf(OiPr)₃* + iPrOH), at about 10^4 s⁻¹. Its calculated uptake is within tenfold on the two by all 3 methods. It's over 1 s⁻¹ on both by all 3 methods."}, "run_times": {"about": "Measured hours of all the calculations that this pair draws on, most of which other records share. A card is a GPU.", "programs": ["dft", "dft", "PET-MAD-S 1.6.0", "dft-python", "simple-dftd3 1.7"], "r²SCAN+rVV10": {"core_hours": 2939.32}, "rev-vdW-DF2": {"core_hours": 49.42}, "optB88-vdW": {"core_hours": 62.7}, "HSE06-D3(BJ)": {"core_hours": 0.1, "card_hours": 0.03}, "ωB97M-V": {"core_hours": 0.24, "card_hours": 0.08}, "searches, and other runs": {"core_hours": 344.53, "card_hours": 0.05}}}